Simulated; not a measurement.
{"formula": "Sr2CoPN", "space_group": "P2_1/m", "property": "relaxed structure and formation energy", "method": {"name": "r²SCAN", "program": "dft", "known_error": "On compounds other than oxides and halides in our tests, it missed measured formation enthalpies by 0.06 eV per atom and volumes by 1.6% on average. Its competing phases and elements may have used any of our builds. Put on one zero, their energies agreed within 0.13 meV per atom in nine of ten, but about one magnetic run in fifty ended in another state."}, "notes": ["A learned potential took the relaxation's first steps, and DFT finished it. No distortion of lower symmetry was looked for, except any that an order of spins or orbitals brings, so the crystal may be unstable against one.", "The hull is built from a list of measured and predicted phases of these elements, in the same method. Most of those were relaxed by a learned potential and then loosely by DFT, which in a few left the potential's cell as it was.", "In our tests the cohesive energies of 22 transition metals missed by 0.4 eV per atom on average, and a compound carries its elements' errors in proportion.", "A label such as Sr1 counts that element's sites, in the structure's order.", "Our list of phases has no other structure of this formula, so none was compared.", "Its gap is called direct or indirect in the zone of the magnetic cell, which is twice as large as the crystal's primitive cell and folds its bands.", "r²SCAN's large moments can open a gap in a chalcogenide or pnictide of Fe, Co or Ni that is really a metal, as FeSe is, though a real gap may also be over twice as wide.", "r²SCAN can choose the wrong magnetic order, or give one to a crystal that really has none.", "r²SCAN puts the magnetic metals Cr, Fe and Co too low in energy beside many of their compounds, so this crystal's energy above the hull may be too high."], "values": {"formation_energy_eV_per_atom": -0.877, "energy_above_hull_meV_per_atom": 60, "cohesive_energy_eV_per_atom": 4.17, "band_gap_eV": 0.76, "gap_is_direct": false, "least_direct_gap_eV": 0.82, "density_g_per_cm3": 4.4, "volume_Å3_per_atom": 21.06, "magnetic_order": "antiferromagnetic", "kind_of_order_is_decided_in_this_method": true, "net_moment_μB_per_formula_unit": 0.0, "dimensions_of_bonding": 3, "is_polar": false, "nearest_neighbours_Å": {"Co–N": 1.76, "Co–P": 2.28, "Sr–N": 2.55}, "neighbours": {"Sr1": "2 N at 2.68 Å (94° apart), 3 Co (2 at 3.16 and 1 at 3.20 Å) and 4 P (1 at 3.24, 2 at 3.29 and 1 at 3.39 Å)", "Sr2": "3 N (1 at 2.55 and 2 at 2.71 Å), 3 Co (2 at 3.14 and 1 at 3.17 Å) and 3 P (2 at 3.32 and 1 at 3.33 Å)", "Co": "1 N at 1.76 Å and 2 P at 2.28 Å [CoNP₂ trigonal plane]", "P": "2 Co at 2.28 Å (118° apart) and 7 Sr at 3.24 to 3.39 Å", "N": "1 Co at 1.76 Å and 5 Sr (1 at 2.55, 2 at 2.68 and 2 at 2.71 Å)"}, "shortest_distances_of_other_pairs_Å": {"Sr–Sr": 3.67, "Co–Co": 3.91}, "lowest_mixture_of_other_formulas": [{"formula": "Sr2PN3", "space_group": "Cmce", "share_of_atoms": 0.3, "formation_energy_eV_per_atom": -1.204, "structure_is_by_analogy": true}, {"formula": "Sr3P2", "space_group": "I-42d", "share_of_atoms": 0.25, "formation_energy_eV_per_atom": -1.259, "structure_is_from": "the Materials Project"}, {"formula": "Sr3PN", "space_group": "Pnma", "share_of_atoms": 0.25, "formation_energy_eV_per_atom": -1.044, "structure_is_from": "our own calculations"}, {"formula": "Co", "share_of_atoms": 0.2}], "energy_above_that_mixture_meV_per_atom": 60}, "structure": {"cell": {"a": 6.479, "b": 3.912, "c": 8.83, "beta": 109.77}, "sites": [["Sr", "2e", 0.1998, 0.25, 0.3836], ["Sr", "2e", 0.2238, 0.25, 0.9713], ["Co", "2e", 0.5208, 0.25, 0.7506], ["P", "2e", 0.6724, 0.25, 0.2977], ["N", "2e", 0.8099, 0.25, 0.8259]], "relaxed_in": "r²SCAN", "before_relaxation": {"source": "a calculated one from the Alexandria database", "space_group": "P2_1/m", "cell": {"a": 6.387, "b": 3.897, "c": 8.978, "beta": 110.62}, "sites": [["Sr", "2e", 0.2043, 0.25, 0.3829], ["Sr", "2e", 0.2239, 0.25, 0.9718], ["Co", "2e", 0.5037, 0.25, 0.7468], ["P", "2e", 0.6668, 0.25, 0.2965], ["N", "2e", 0.8006, 0.25, 0.8242]]}}, "notes_on_the_results": {"notes": ["Through its 4 P and 2 N, Sr1 shares a face with 1 Sr, edges with 9 Sr and 3 Co, and corners with 11 Sr (Sr–N/P–Sr 125 to 174°) and 4 Co. Through its 3 P and 3 N, Sr2 shares a face with 1 Sr, edges with 9 Sr and 3 Co, and corners with 9 Sr (Sr–N/P–Sr 125 to 174°) and 3 Co. Through its 2 P and 1 N, Co shares edges with 6 Sr, and corners with 7 Sr and 2 Co (Co–P–Co 118°).", "The formation energy is relative to fcc Sr (ferromagnetic in r²SCAN, unlike the real metal; the moments lower that metal by about 8 meV per Sr atom), ferromagnetic fcc Co (lower in r²SCAN than its usual form), black P (measured enthalpies usually start from red P or else from white P, which lies higher) and N₂ molecules."]}, "run_times": {"relaxation_and_ground_state": ["The learned potential PET-OMat, first guess at the structure, which DFT may not use (10 atoms): 9 s on 4 vCPUs (AMD EPYC).", "r²SCAN single point, 2 runs (10 atoms): 19 s (144 k-points, light settings) and 32 s (50 k-points, spin-polarised) on 4 vCPUs (Intel Xeon).", "r²SCAN single point, 20 runs (spin-polarised): from 6 s (10 atoms, 168 k-points, light settings) to 84 s (20 atoms, 240 k-points) on 16 vCPUs, summing to 8.8 min.", "r²SCAN relaxation, 5 runs: from 17 s (10 atoms, 192 k-points, spin-polarised, 4 steps) to 56 s (20 atoms, 96 k-points, spin-polarised, 8 steps) on 16 vCPUs, summing to 3.3 min.", "r²SCAN single point with band energies, 3 runs (20 atoms, 96 k-points, spin-polarised): from 55 s (bands at 15 k-points) to 1.9 min (bands at 82 k-points) on 16 vCPUs (Intel Xeon), summing to 4.5 min.", "Together these used 4.5 vCPU-hours."]}}